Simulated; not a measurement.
{"series": "Sharp joins with VSi2(0001)", "what_changes": "the other conductor, and with it the match of the lattices", "about": "These values are gathered from the members' own records, and the series may have further members that aren't given here. A pair of members is compared in the methods that have both. The methods disagree on it if two put it in opposite orders, each by more than any stated margin, and it's otherwise too close to tell if one is within that margin. Signs are counted likewise. A percentage is null where the mean size is within the margin. Agreement between methods doesn't show that they're right.", "quantities": [{"quantity": "the specific resistance at 300 K, in fΩ m²", "methods_and_checks": [{"for": ["Cu(111)", "Ir(111)", "Mo(110)", "Rh(111)", "Ru(0001)", "W(110)"], "about": "Landauer transmission at zero bias between perfect leads, by plane-wave DFT, with every method on one structure. The value is 1/G − (1/G₁ + 1/G₂)/2, where G₁ and G₂ are the ballistic conductances of the two leads alone. This method missed its lab check. On sharp joins of 27 pairs of elemental metals, the main method differed from the resistances measured in cold, mostly sputtered multilayers by a factor of 1.8 on average, with 16 too high, and several off by over threefold. A magnet counted by a quarter of the sum of its two spins' resistances. Without the 4 pairs that mix most in those samples the mean factor was 1.6. Where two pairs' measurements differ by over 75%, it ordered them rightly 83% of the time. Through a layer of h-BN it was many orders of magnitude under the one measurement, whose transferred sheet may not have been in clean contact. We found no usable measurement for a conducting liner, a residue or a compound's join."}, {"for": ["Co(0001)"], "about": "Landauer transmission at zero bias between perfect leads, by plane-wave DFT, with every method on one structure. The value is 1/G − (1/G₁ + 1/G₂)/2, where G₁ and G₂ are the ballistic conductances of the two leads alone. In a magnet each spin's resistance is found alone, and the two are combined in parallel. This method missed its lab check. On sharp joins of 27 pairs of elemental metals, the main method differed from the resistances measured in cold, mostly sputtered multilayers by a factor of 1.8 on average, with 16 too high, and several off by over threefold. A magnet counted by a quarter of the sum of its two spins' resistances. Without the 4 pairs that mix most in those samples the mean factor was 1.6. Where two pairs' measurements differ by over 75%, it ordered them rightly 83% of the time. Through a layer of h-BN it was many orders of magnitude under the one measurement, whose transferred sheet may not have been in clean contact. We found no usable measurement for a conducting liner, a residue or a compound's join."}], "members": [{"member": "Cu(111)", "note": "3:1 cells of Cu:VSi2, with their closest rows 0° apart and strains of up to 1.7%. These resistances are without spin. Other forms, in r²SCAN: 3.07 (0.01 J/m² higher).", "r²SCAN": 3.02, "PBEsol": 3.02, "LAK": 2.98}, {"member": "Co(0001)"}, {"member": "Ir(111)", "note": "3:1 cells of Ir:VSi2, with their closest rows 0° apart and strains of up to 2.0%.", "r²SCAN": 2.3, "PBEsol": 2.17, "LAK": 2.4, "PBEsol+SOC": 2.18}, {"member": "Mo(110)", "note": "10:4 cells of Mo:VSi2, with their closest rows 4° apart and strains of up to 0.8%.", "r²SCAN": 2.5, "PBEsol": 2.33, "LAK": 2.69}, {"member": "Rh(111)", "note": "3:1 cells of Rh:VSi2, with their closest rows 0° apart and strains of up to 1.4%.", "r²SCAN": 2.07, "PBEsol": 1.97, "LAK": 2.16}, {"member": "Ru(0001)", "note": "3:1 cells of Ru:VSi2, with their closest rows 0° apart and strains of up to 1.7%.", "r²SCAN": 2.81, "PBEsol": 2.59, "LAK": 2.96}, {"member": "W(110)", "note": "10:4 cells of W:VSi2, with their closest rows 4° apart and strains of up to 0.5%.", "r²SCAN": 3.44, "PBEsol": 3.13, "LAK": 3.96, "PBEsol+SOC": 3.49}]}, {"quantity": "the work of adhesion (the least, where several interfaces were parted), in J/m²", "methods_and_checks": ["Plane-wave DFT, at 0 K, with the other methods as single points. Works of adhesion missed our lab check, on 12 similar pairs, nearly all with Cu. Clean cells at 0 K differed from the measurements, most of which were made hot, by 99% of their size on average (10 too high)."], "members": [{"member": "Cu(111)", "note": "3:1 cells of Cu:VSi2, with their closest rows 0° apart and strains of up to 1.7%. ", "r²SCAN": 2.7, "PBEsol": 3.13, "RPBE": 2.16}, {"member": "Co(0001)"}, {"member": "Ir(111)", "note": "3:1 cells of Ir:VSi2, with their closest rows 0° apart and strains of up to 2.0%.", "r²SCAN": 4.9, "PBEsol": 5.29, "RPBE": 4.28}, {"member": "Mo(110)", "note": "10:4 cells of Mo:VSi2, with their closest rows 4° apart and strains of up to 0.8%.", "r²SCAN": 4.26, "PBEsol": 4.69, "RPBE": 3.8}, {"member": "Rh(111)", "note": "3:1 cells of Rh:VSi2, with their closest rows 0° apart and strains of up to 1.4%.", "r²SCAN": 4.88, "PBEsol": 5.3, "RPBE": 4.24}, {"member": "Ru(0001)", "note": "3:1 cells of Ru:VSi2, with their closest rows 0° apart and strains of up to 1.7%.", "r²SCAN": 4.86, "PBEsol": 5.29, "RPBE": 4.27}, {"member": "W(110)", "note": "10:4 cells of W:VSi2, with their closest rows 4° apart and strains of up to 0.5%.", "r²SCAN": 4.51, "PBEsol": 4.91, "RPBE": 4.03}]}]}